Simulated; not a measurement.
{"formula": "GeSe", "space_group": "Pnma", "property": "relaxed structure and ground state", "method": {"name": "rVV10", "program": "VASP 6.6.1", "in_general": "The crystal is relaxed with density functional theory in VASP, a plane-wave PAW code, using rVV10, a nonlocal van der Waals functional, with spin. DFT starts from a learned potential's guess (PET-MAD or PET-OMat) where that lies near the starting structure, and from the starting structure too where the guess goes far. A few collinear magnetic orders are tried wherever a moment survives, and the relaxation keeps the starting symmetry unless such an order lowers it. All this is at 0 K, for perfectly ordered crystals, without zero-point energy, spin–orbit coupling or a Hubbard U. VASP gives the energies, forces and stresses, and our own optimiser moves the atoms and the cell, with the stress corrected for the finite cutoff."}, "values": {"volume_Å3_per_atom": 24.99, "density_g_per_cm3": 5.04, "formation_energy_eV_per_atom": -0.261, "band_gap_eV": 0.83, "least_direct_gap_eV": 0.92, "magnetic_order": "none"}, "structure": {"cell": {"a": 11.216, "b": 3.944, "c": 4.52}, "sites": [["Ge", "4c", 0.125, 0.25, 0.1225], ["Se", "4c", 0.3544, 0.25, 1.0074]], "relaxed_in": "rVV10", "starting_structure": "a measured one from the Crystallography Open Database", "before_relaxation": {"space_group": "Pnma", "cell": {"a": 10.79, "b": 3.82, "c": 4.38}, "sites": [["Ge", "4c", 0.121, 0.25, 0.106], ["Se", "4c", 0.352, 0.25, 0.997]]}}, "measured": ["Measured at an unlisted temperature: a = 10.790 Å, b = 3.820 Å and c = 4.380 Å (Okazaki, Journal of the Physical Society of Japan 13, 1151, 1958; COD 1528768). The relaxed volume is 10.8% larger. In the measured cell, the relaxed fractional coordinates put every atom within 0.09 Å of its measured place."], "notes_on_the_results": {"notes": ["Relaxed GeSe: space group Pnma, 8 atoms in the primitive cell, 24.99 Å³ per atom, 5.04 g/cm³", "Neighbours: Ge has 3 Se (1 at 2.62 and 2 at 2.64 Å) [GeSe₃ trigonal pyramid]. Se has 3 Ge (1 at 2.62 and 2 at 2.64 Å). The shortest Ge–Ge distance is 3.60 Å.", "The strongest bonds, judged by their lengths, form layers, and the shortest contact between those is Ge–Se at 3.47 Å.", "Formation energy: −0.261 eV per atom, from Ge (space group Fd-3m) and trigonal Se (space group P3_121).", "Magnetism: no moments survive from a start with parallel spins.", "Band gap (rVV10): 0.83 eV, indirect, from a point near k = (0, 0, 0.35) to a point near k = (0, 0, 0.07). The least direct gap is 0.92 eV, at a point near k = (0, 0, 0.37). Here k is in the reciprocal axes of the conventional cell."]}, "run_times": {"this_calculation": ["VASP, rVV10 single point (8 atoms, 24 k-points, spin-polarised, light settings): 34 s on 16 vCPUs (Intel Xeon).", "The learned potential PET-OMat, finite-difference Hessian to precondition DFT's relaxation, 2 runs (8 atoms): 11 to 12 s each on 4 vCPUs (Intel Xeon).", "VASP, rVV10 relaxation, 2 runs (8 atoms): 2.7 min (100 k-points, 4 steps) and 3.5 min (50 k-points, 7 steps) on 16 vCPUs.", "VASP, rVV10 single point with band energies (8 atoms, 100 k-points, bands at 199 k-points): 2.6 min on 16 vCPUs (AMD EPYC).", "Together these used 2.5 vCPU-hours."]}}